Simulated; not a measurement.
{"formula": "Er2CrS4", "space_group": "Pca2_1", "property": "effective masses", "method": {"name": "r²SCAN without spin–orbit coupling or phonons, as the bare bands' conductivity masses, averaged over each edge's carriers at 300 K", "program": "Our DFT code and BoltzTraP2 26.3.1", "known_error": "We have no test on magnets, whose masses depend strongly on the functional."}, "notes": ["A carrier's mass is the harmonic mean over directions.", "The distance to the next band is the least at one k-point, among the states within 0.1 eV of the edge.", "Real 4f levels, which are left out, can lie within the gap, and then take the place of a band edge.", "The moments are held in their order, which a real crystal may have lost at 300 K. Another order, even of nearly the same energy, can halve or double a heavy mass.", "The remaining notes are on the crystal's structure and ground state.", "Er is calculated as trivalent, with its 4f electrons held in the core, so their moment and levels are left out. Its PAW file is pslibrary's, regenerated with an added f projector that was set by agreement with VASP.", "r²SCAN can choose the wrong magnetic order, or give one to a crystal that really has none.", "r²SCAN puts the magnetic metals Cr, Fe and Co too low in energy beside many of their compounds, so this crystal's energy above the hull may be too high."], "caution": "Some of these results are doubtful; see the notes after them.", "values": {"electron_mass_mₑ": 0.64, "electron_masses_by_direction_mₑ": {"along b": 0.34, "along a": 1.1, "along c": 1.2}, "electron_density_of_states_mass_mₑ": 0.73, "effective_density_of_conduction_states_at_300_K_per_cm3": 1.6e+19, "conduction_bottom_at": "Γ", "distance_to_the_next_conduction_band_of_its_spin_eV": 0.15, "hole_mass_mₑ": 2.6, "hole_masses_by_direction_mₑ": {"along b": 1.5, "along a": 3.7, "along c": 4.3}, "hole_density_of_states_mass_mₑ": 2.6, "effective_density_of_valence_states_at_300_K_per_cm3": 1.1e+20, "valence_top_at": "Γ", "distance_to_the_next_valence_band_of_its_spin_eV": 0.0}, "structure": {"cell": {"a": 12.497, "b": 7.452, "c": 12.477}, "sites": [["Er", "4a", 0.1076, 0.1132, 0], ["Er", "4a", 0.1286, 0.6146, 0.3608], ["Er", "4a", 0.1343, 0.8649, 0.6963], ["Er", "4a", 0.135, 0.3649, 0.693], ["Cr", "4a", 0.11, 0.6149, 0.9932], ["Cr", "4a", 0.1272, 0.1166, 0.3637], ["S", "4a", 0.0087, 0.1166, 0.8081], ["S", "4a", 0.0287, 0.6151, 0.5551], ["S", "4a", 0.0266, 0.6173, 0.8171], ["S", "4a", 0.0513, 0.1168, 0.5476], ["S", "4a", 0.2095, 0.1138, 0.1873], ["S", "4a", 0.2116, 0.6157, 0.1638], ["S", "4a", 0.2253, 0.8543, 0.9146], ["S", "4a", 0.2386, 0.3508, 0.9081]], "relaxed_in": "r²SCAN", "starting_structure": "a measured one from the Crystallography Open Database"}, "ground_state": {"method": "r²SCAN", "program": "our DFT code", "energy_above_hull_meV_per_atom": 24, "magnetic_order_without_4f_moments": "antiferromagnetic"}, "notes_on_the_results": {"notes": ["The gap of these bands, 0.29 eV, is well under HSE06's, 1.19, but HSE06 can overstate the gaps of such compounds, so either may be the nearer.", "The real crystal may be a metal, without these band edges.", "The remaining notes are on the crystal's structure and ground state.", "Calculated moments can open a gap as narrow as this crystal's in one that is really a metal, as r²SCAN's do in TaSe₂, though a real gap may also be wider."]}, "run_times": {"this_property": ["Our DFT code, r²SCAN single point with band energies, 8 runs (56 atoms, 45 k-points, spin-polarised): from 3.7 min (bands at 20 k-points) to 24 min (bands at 160 k-points) on 16 vCPUs (Intel Xeon), summing to 2.0 h.", "BoltzTraP2, band interpolation and Boltzmann transport (56 atoms, 14 bands, 410 irreducible k-points): 9 s on 4 vCPUs (Intel Xeon).", "Together these used 32 vCPU-hours."]}}